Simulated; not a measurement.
{"formula": "Fr4TlCl5", "space_group": "I4", "property": "relaxed structure and formation energy", "method": {"name": "r²SCAN+rVV10", "program": "our DFT code", "known_error": "On compounds with a large volume per atom in our tests, it missed measured formation enthalpies by 0.06 eV per atom and volumes by 1.7% on average."}, "notes": ["A learned potential took the relaxation's first steps, and DFT finished it. No distortion of lower symmetry was looked for, except any that an order of spins or orbitals brings, so the crystal may be unstable against one.", "The values with spin–orbit coupling rest on a further run, with no atom moved. All the others leave it out. In our tests on six compounds, our DFT code and VASP differed by 0.01 eV per atom on average in the coupling's effect on the formation energy.", "The hull is built from a list of measured and predicted phases of these elements, in the same method. Most of those were relaxed by a learned potential and then loosely by DFT, which in a few left the potential's cell as it was.", "A label such as Cl1 counts that element's sites, in the structure's order.", "The formation energy is relative to bcc Fr (a calculated form, as the solid has never been made), hcp Tl and Cl₂ molecules.", "Our list of phases has no other structure of this formula, so none was compared.", "Nearly all the compounds of Fr from which the hull is built are copies of like elements' compounds, so a missing competing phase is likelier than usual.", "Francium has no stable isotope, so this crystal is radioactive.", "Without spin–orbit coupling, the gap in r²SCAN+rVV10 of a halide of Tl or Pb is typically about 10% too narrow.", "With spin–orbit coupling a gap in r²SCAN+rVV10 is usually too narrow, so it needn't be nearer the real one than the gap without."], "structure": {"cell": {"a": 10.878, "c": 7.009}, "sites": [["Fr", "8c", 0.0939, 0.2977, 0], ["Tl", "2a", 0, 0, 0.5156], ["Cl", "2a", 0, 0, 0.0986], ["Cl", "8c", 0.0943, 0.2823, 0.5003]], "relaxed_in": "r²SCAN+rVV10", "before_relaxation": {"source": "a guess, made by putting other elements into another crystal's structure, with its cell estimated from like compounds, by learned potentials and a fit to DFT's volumes", "space_group": "I4", "cell": {"a": 11.056, "c": 7.083}, "sites": [["Fr", "8c", 0.0961, 0.2977, 0], ["Tl", "2a", 0, 0, 0.5068], ["Cl", "2a", 0, 0, 0.0819], ["Cl", "8c", 0.0946, 0.2865, 0.5005]]}}, "values": {"formation_energy_eV_per_atom": -2.003, "energy_above_hull_meV_per_atom": 53, "band_gap_eV": 4.5, "gap_is_direct": false, "least_direct_gap_eV": 4.54, "density_g_per_cm3": 5.1, "volume_Å3_per_atom": 41.47, "magnetic_order": "none", "formation_energy_with_spin_orbit_eV_per_atom": -1.987, "band_gap_with_spin_orbit_eV": 4.18, "least_direct_gap_with_spin_orbit_eV": 4.2, "dimensions_of_bonding": 3, "is_polar": true, "nearest_neighbours_Å": {"Tl–Cl": 2.92, "Fr–Cl": 3.47}, "neighbours": {"Fr": "6 Cl at 3.47 to 3.59 Å [FrCl₆ octahedron, angles 76 to 99°]", "Tl": "5 Cl (1 at 2.92 and 4 at 3.24 Å) [TlCl₅ square pyramid]", "Cl1": "1 Tl at 2.92 Å and 4 Fr at 3.47 Å", "Cl2": "1 Tl at 3.24 Å and 5 Fr (2 at 3.50, 2 at 3.51 and 1 at 3.59 Å)"}, "lowest_mixture_of_other_formulas": [{"formula": "FrCl", "space_group": "Pm-3m", "share_of_atoms": 0.8, "formation_energy_eV_per_atom": -2.266, "structure_is_by_analogy": true}, {"formula": "TlCl", "space_group": "Pm-3m", "share_of_atoms": 0.2, "formation_energy_eV_per_atom": -1.214, "structure_is_from": "the Materials Project"}], "energy_above_that_mixture_meV_per_atom": 53}, "notes_on_the_results": {"notes": ["The relaxed crystal is itself among the listed phases, one built by analogy with a form of Cs₄TlCl₅.", "No moments survive from a start with parallel spins.", "The band gap is indirect, from the zone-boundary point k = (0.5, 0.5, 0.5) to a point near k = (0.03, 0, 0.48). The least direct gap lies at a point near k = (0.15, 0, 0.49). Here k is in the reciprocal axes of the conventional cell."]}, "run_times": {"relaxation_and_ground_state": ["The learned potential PET-MAD, first guess at the structure, which DFT may not use (10 atoms): 11 s on 4 vCPUs (Intel Xeon).", "Our DFT code, r²SCAN+rVV10 single point, 2 runs (10 atoms): 63 s (3×3×3 k-mesh) and 2.9 min (32 k-points, spin-polarised) on 4 vCPUs (Intel Xeon).", "Our DFT code, r²SCAN+rVV10 relaxation, 2 runs (10 atoms): 47 s (96 k-points, 2 steps) and 2.1 min (32 k-points, 8 steps) on 16 vCPUs (Intel Xeon).", "Our DFT code, r²SCAN+rVV10 single point with band energies, 2 runs (10 atoms, 32 k-points): 23 s (bands at 37 k-points) and 38 s (bands at 45 k-points) on 16 vCPUs (Intel Xeon).", "Our DFT code, r²SCAN+rVV10 single point with band energies (10 atoms, 32 k-points, bands at 15 k-points): 90 s on 4 vCPUs (Intel Xeon).", "Our DFT code, r²SCAN+rVV10+SOC single point with band energies, 2 runs (10 atoms, 3×3×3 k-mesh): 61 s (bands at 11 k-points) and 7.3 min (with a search for the band edges over many further k-points) on 16 vCPUs (Intel Xeon).", "Together these used 3.7 vCPU-hours."]}}